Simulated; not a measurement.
{"material": "amorphous Sn₆₈Ga₂₁Hf₁₁ oxide", "family": "amorphous oxide semiconductors", "design": {"base": "Sn", "second": "Ga", "second_percent": 21, "third": "Hf", "third_percent": 11, "fourth": null, "fourth_percent": 0}, "nominal_atomic_percent": {"Ga": 7.25, "Hf": 3.8, "O": 65.46, "Sn": 23.49}, "method": "One cell of this glass, which learned potentials quenched from the melt and DFT then relaxed. One cell's values scatter about the glass's. Springs kept the hot anions from pairing. So fast a quench leaves more disorder than a real glass has, and the composition may really crystallise or unmix. VASP then calculated the cells in r²SCAN+rVV10 at one k-point, without spin. A cell counts as relaxed if no force is over 0.15 eV/Å. A learned potential proposes how the ions follow a strain or a field, and directions in which it slides are pinned. That can leave one cell's modulus a fifth too high. The moduli are Voigt's averages, an upper bound. Neighbours are counted within 1.32 times the cation's usual distance to its three nearest anions, and their means are over the cations. The mean bond length averages each kind of bond's median. The formation energy is from the elements' crystals and molecules, whose runs had their own cutoff and k-meshes, with no correction. The electrons' responses are plain r²SCAN's. The spectrum is of independent electrons on a finer mesh, with the empty bands raised by HSE06's shift. Tauc's line is fitted where α is 30,000 to 200,000 per cm, and no gap is given where it ends well below the cells' lowest transitions. The index is at 633 nm, from ε∞ in a finite field, with that spectrum's dispersion.", "check_against_measurements": {"summary": "Against measurements on dense films and bulk glasses of oxides and oxynitrides, this method's mean error, and its root-mean-square error in a change, were: density 1% low and 5% (45 cases); Young's modulus 18% low and 21% (29 cases); index 1% high and 3% (34 cases); dielectric constant κ 3% low and 37% (76 cases); Tauc gap 13% low and 23% (31 cases, and 1 with no value). Over amorphous materials of all sorts, they were 1% high and 2% for 50 bond lengths, and 1% high and 13% for 53 coordination numbers. No formation energy or thermal conductivity was compared.", "properties": {"density": {"bar": "met", "least_change_taken_as_resolved": "12%"}, "Young's modulus": {"bar": "missed, with an error in a change of 21% (23% among films), against a bar of 11% and 64% for predicting no change", "least_change_taken_as_resolved": "26%"}, "refractive index": {"bar": "missed, with an error in a change of 4.1% among films, against a bar of 3.5% and 19% for predicting no change", "least_change_taken_as_resolved": "7%"}, "dielectric constant κ": {"bar": "missed, with an error in a change of 37% (45% among films), against a bar of 15% and 90% for predicting no change", "least_change_taken_as_resolved": "57%"}, "mean bond length": {"bar": "missed, with an error in a change of 2.7% among films, against a bar of 2% and 22% for predicting no change", "least_change_taken_as_resolved": "4%"}, "mean coordination number": {"bar": "missed, with an error in a change of 13% (15% among films), against a bar of 10% and 69% for predicting no change", "least_change_taken_as_resolved": "17%"}}}, "atoms_in_the_cell": {"Ga": 6, "Hf": 4, "O": 63, "Sn": 23}, "density_g_per_cm3": 6.93, "youngs_modulus_gpa": 139.112, "mean_coordination": 5.879, "mean_bond_length_angstrom": 2.055, "formation_energy_ev_per_atom": -2.023, "bulk_modulus_gpa": 120.4, "shear_modulus_gpa": 53.201, "failures": [], "structure_from_the_learned_potential": {"cubic_cell_side_angstrom": 10.553, "positions_angstrom": {"Ga": [[2.332, 9.767, 9.42], [2.874, 2.051, 7.877], [5.204, 0.896, 10.255], [7.555, 10.538, 7.799], [0.981, 7.384, 10.407], [5.995, 2.581, 7.74]], "Hf": [[5.475, 6.924, 1.471], [9.36, 9.798, 4.654], [6.326, 9.414, 3.446], [3.42, 7.543, 4.253]], "O": [[9.132, 9.704, 1.907], [1.104, 8.484, 8.805], [10.332, 0.937, 3.699], [6.151, 0.068, 1.273], [1.345, 5.567, 10.155], [4.693, 8.678, 2.29], [1.693, 0.617, 8.382], [1.57, 6.74, 5.066], [9.251, 1.16, 8.574], [6.35, 9.11, 7.149], [10.381, 4.549, 5.748], [2.932, 6.287, 7.921], [2.24, 3.026, 9.432], [5.282, 2.549, 3.676], [2.657, 3.764, 7.036], [4.1, 5.557, 4.973], [2.867, 8.148, 0.074], [8.208, 9.289, 9.252], [3.927, 9.272, 8.476], [0.685, 6.775, 1.733], [3.434, 0.299, 0.071], [4.977, 4.004, 8.573], [9.077, 1.377, 0.634], [9.586, 4.211, 0.653], [0.675, 1.903, 6.028], [3.845, 6.323, 2.628], [7.574, 0.438, 3.984], [5.775, 3.589, 6.148], [10.039, 8.003, 3.859], [6.397, 1.101, 6.61], [2.747, 3.194, 4.186], [0.357, 4.364, 3.334], [9.52, 7.428, 0.019], [4.753, 2.555, 0.499], [2.847, 4.123, 1.6], [8.812, 5.897, 2.86], [0.885, 2.421, 1.258], [7.191, 7.979, 2.047], [7.755, 8.625, 4.746], [5.48, 7.827, 4.622], [4.561, 1.401, 8.435], [6.844, 0.908, 9.369], [5.423, 6.561, 7.384], [7.561, 3.596, 8.36], [1.127, 9.927, 0.751], [7.248, 3.171, 0.408], [3.317, 1.029, 6.232], [4.474, 5.902, 10.474], [2.241, 8.878, 3.383], [8.52, 2.815, 5.925], [3.254, 8.502, 6.119], [0.293, 6.243, 7.543], [7.156, 5.813, 0.299], [8.035, 6.574, 7.811], [5.902, 8.004, 10.13], [10.115, 3.872, 8.406], [8.826, 10.449, 6.448], [8.176, 5.905, 5.461], [4.853, 10.392, 4.558], [0.421, 9.351, 6.128], [2.934, 0.927, 2.453], [5.876, 4.86, 2.159], [8.303, 3.103, 3.423]], "Sn": [[5.647, 4.272, 10.411], [0.878, 4.712, 1.412], [6.859, 7.358, 6.106], [1.411, 4.734, 8.346], [6.935, 2.217, 4.822], [2.948, 9.53, 1.704], [8.931, 2.834, 9.714], [3.619, 1.454, 4.281], [0.029, 0.692, 1.745], [4.099, 4.387, 3.294], [2.787, 2.287, 0.717], [7.955, 4.361, 1.913], [4.583, 10.052, 6.661], [10.169, 2.846, 4.625], [1.466, 7.735, 6.882], [9.28, 7.64, 2.001], [7.775, 7.321, 9.582], [8.768, 4.682, 7.027], [4.309, 7.36, 9.02], [0.055, 0.518, 7.254], [7.847, 10.393, 0.338], [4.339, 4.916, 6.814], [10.288, 6.049, 4.435]]}}, "structure_relaxed_by_dft": {"cubic_cell_side_angstrom": 10.528, "positions_angstrom": {"Ga": [[2.331, 9.805, 9.388], [2.851, 2.117, 7.811], [5.215, 0.872, 10.269], [7.561, 10.456, 7.816], [0.942, 7.431, 10.182], [5.92, 2.519, 7.725]], "Hf": [[5.483, 6.918, 1.44], [9.39, 9.733, 4.667], [6.336, 9.435, 3.429], [3.501, 7.572, 4.198]], "O": [[9.132, 9.657, 1.983], [1.053, 8.598, 8.696], [10.33, 0.937, 3.739], [6.157, 0.068, 1.362], [1.292, 5.61, 10.158], [4.657, 8.667, 2.282], [1.687, 0.7, 8.383], [1.774, 6.674, 5.06], [9.241, 1.19, 8.564], [6.332, 9.045, 7.186], [10.076, 4.749, 5.563], [2.916, 6.329, 7.92], [2.223, 3.097, 9.387], [5.303, 2.537, 3.556], [2.602, 3.83, 6.975], [4.245, 5.606, 4.935], [2.769, 8.133, 0.059], [8.295, 9.255, 9.307], [3.917, 9.275, 8.471], [0.657, 6.471, 2.109], [3.445, 0.298, 0.098], [4.886, 3.981, 8.521], [9.052, 1.37, 0.661], [9.552, 4.19, 0.659], [0.632, 2.024, 6.087], [3.857, 6.313, 2.591], [7.586, 0.427, 4.04], [5.533, 3.357, 6.089], [10.067, 7.948, 3.918], [6.393, 1.015, 6.635], [2.829, 3.285, 4.241], [0.421, 4.095, 3.29], [9.599, 7.388, 0.125], [4.781, 2.57, 0.442], [2.875, 4.083, 1.6], [8.752, 5.837, 2.979], [0.895, 2.383, 1.107], [7.188, 7.961, 2.03], [7.766, 8.561, 4.738], [5.49, 7.887, 4.576], [4.516, 1.368, 8.422], [6.837, 0.828, 9.391], [5.425, 6.528, 7.459], [7.433, 3.582, 8.381], [1.106, 9.937, 0.746], [7.243, 3.159, 0.429], [3.276, 1.046, 6.203], [4.497, 5.889, 10.434], [2.195, 8.84, 3.362], [8.439, 2.767, 5.974], [3.325, 8.521, 6.088], [0.346, 6.323, 7.511], [7.188, 5.816, 0.237], [8.146, 6.664, 7.731], [5.925, 8.015, 10.107], [9.992, 3.98, 8.346], [8.853, 10.325, 6.493], [7.342, 5.502, 5.577], [4.866, 10.425, 4.537], [0.536, 9.409, 6.041], [2.879, 0.961, 2.46], [5.915, 4.896, 2.134], [8.267, 3.033, 3.437]], "Sn": [[5.705, 4.28, 10.291], [0.897, 4.574, 1.361], [6.777, 7.326, 6.083], [1.37, 4.779, 8.311], [6.876, 2.187, 4.818], [2.906, 9.526, 1.706], [8.901, 2.844, 9.683], [3.619, 1.504, 4.265], [0.033, 0.715, 1.783], [4.176, 4.397, 3.275], [2.824, 2.292, 0.667], [7.942, 4.322, 1.96], [4.61, 10.095, 6.676], [10.058, 2.863, 4.66], [1.53, 7.772, 6.817], [9.224, 7.576, 2.102], [7.827, 7.31, 9.545], [8.565, 4.689, 6.947], [4.322, 7.365, 8.992], [0.072, 0.541, 7.242], [7.848, 10.344, 0.412], [4.337, 4.917, 6.766], [0.16, 5.984, 4.112]]}}, "run_times": ["melt and quench on the learned potential PET-MAD-S 1.6 (with VASP's single points, to correct its pressure), 6 runs (96 to 104 atoms): 2,546 to 5,536 s each on 16 vCPUs (AMD EPYC, Intel Xeon).", "r²SCAN+rVV10 relaxation in VASP, 6 runs (96 to 104 atoms): 901 to 5,405 s each on 16 vCPUs (AMD EPYC, Intel Xeon).", "r²SCAN response to a field in VASP, 4 runs (99 to 104 atoms): 2,314 to 5,048 s each on 16 vCPUs (AMD EPYC).", "r²SCAN+rVV10 force constants in VASP, 4 runs (99 to 104 atoms): 1,475 to 2,113 s each on 16 vCPUs (AMD EPYC).", "r²SCAN+rVV10 elastic constants in VASP, 6 runs (96 to 104 atoms): 1,999 to 4,447 s each on 16 vCPUs (AMD EPYC, Intel Xeon).", "HSE06 levels in VASP, 4 runs (99 to 104 atoms): 260 to 328 s each on 16 vCPUs (AMD EPYC, Intel Xeon).", "r²SCAN optical spectrum in VASP, 4 runs (99 to 104 atoms): 1,269 to 2,007 s each on 16 vCPUs (AMD EPYC, Intel Xeon)."]}